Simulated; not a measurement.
{"formula": "Ca2HfSnO6", "space_group": "P2_1/c", "property": "Seebeck coefficient against doping and temperature", "of": {"carriers": "electrons"}, "method": {"name": "Boltzmann equation at a constant relaxation time, on HSE06's bands with spin–orbit coupling, as our own script fitted them to its levels and r²SCAN's", "program": "The DFT code and BoltzTraP2 26.3.1", "known_error": "In our only tests with gaps over 1 eV in r²SCAN, on three oxides and TiCoSb, whose gaps reach 2.2 eV, it fell short of all 14 measured coefficients, typically by a third."}, "notes": ["BoltzTraP2 interpolated the bands from 266 k-points that symmetry leaves distinct, and misses further points near the edges by about 3 meV.", "Each mass is that of one parabolic band with as many electrons and the same conductivity or Seebeck coefficient.", "The values without an axis are for grains of all orientations side by side. In so low a symmetry the axes are the conductivity's principal ones, which are found anew at each doping and temperature.", "While one sign of carrier conducts, the coefficient depends on how the relaxation time changes with energy, and not on its length. The second set of values has scattering in proportion to the density of states, which in doped crystals missed measurements by more, nearly always falling short, and sometimes had the wrong sign.", "Doping only moves the Fermi level in the static crystal's bands, which is crude at 10²¹ per cm³. Phonon drag and polarons are left out, and whether the crystal can be so doped or so heated isn't calculated.", "The remaining notes are on the crystal's structure and ground state.", "The gap in r²SCAN is typically 20 to 30% too narrow, by our tests."], "structure": {"cell": {"a": 5.535, "b": 5.707, "c": 9.663, "beta": 124.79}, "sites": [["Ca", "4e", 0.2644, 0.051, 0.751], ["Hf", "2a", 0, 0, 0], ["Sn", "2d", 0.5, 0, 0.5], ["O", "4e", 0.1489, 0.0371, 0.2511], ["O", "4e", 0.2548, 0.7017, 0.0545], ["O", "4e", 0.3551, 0.2023, 0.053]], "relaxed_in": "r²SCAN", "starting_structure": "a calculated one from the Alexandria database"}, "values": {"net_doping_per_cm3": [1e+18, 1e+19, 1e+20, 1e+21], "seebeck_coefficient_microvolt_per_K": {"300 K": [-421, -240, -115, -46], "600 K": [-571, -377, -207, -87], "900 K": [-655, -458, -271, -120]}, "seebeck_coefficient_with_scattering_by_density_of_states_microvolt_per_K": {"300 K": [-322, -139, -43, -17], "600 K": [-447, -254, -100, -32], "900 K": [-529, -334, -157, -51]}, "seebeck_coefficient_by_axis_microvolt_per_K": {"best conducting": {"300 K": [-420, -239, -118, -46], "600 K": [-576, -382, -209, -89], "900 K": [-658, -461, -273, -122]}, "second": {"300 K": [-426, -246, -114, -44], "600 K": [-568, -374, -204, -84], "900 K": [-651, -454, -267, -118]}, "third": {"300 K": [-417, -234, -113, -46], "600 K": [-569, -375, -208, -88], "900 K": [-655, -458, -273, -121]}}, "conductivity_over_relaxation_time_1e18_per_ohm_m_s": {"300 K": [0.061, 0.58, 5.1, 40], "600 K": [0.051, 0.5, 4.7, 38], "900 K": [0.045, 0.45, 4.3, 36]}, "conductivity_over_relaxation_time_by_axis_1e18_per_ohm_m_s": {"best conducting": {"300 K": [0.064, 0.62, 5.4, 43], "600 K": [0.053, 0.53, 5.0, 41], "900 K": [0.048, 0.47, 4.6, 39]}, "second": {"300 K": [0.06, 0.59, 5.3, 40], "600 K": [0.053, 0.52, 4.9, 38], "900 K": [0.046, 0.46, 4.4, 36]}, "third": {"300 K": [0.057, 0.55, 4.5, 37], "600 K": [0.046, 0.46, 4.2, 36], "900 K": [0.041, 0.41, 3.9, 33]}}, "fermi_level_above_the_conduction_band_bottom_eV": {"300 K": [-0.05, 0.01, 0.11, 0.32], "600 K": [-0.19, -0.06, 0.08, 0.31], "900 K": [-0.35, -0.17, 0.02, 0.28]}, "conductivity_mass_in_electron_masses": {"300 K": [0.46, 0.48, 0.56, 0.71], "600 K": [0.55, 0.56, 0.6, 0.73], "900 K": [0.63, 0.63, 0.66, 0.78]}, "seebeck_mass_in_electron_masses": {"300 K": [0.57, 0.62, 0.92, 1.5], "600 K": [0.91, 0.94, 1.1, 1.5], "900 K": [1.2, 1.2, 1.2, 1.5]}, "highest_power_factor_over_relaxation_time_1e10_W_per_m_K2_s": {"300 K": 9.1, "600 K": 30, "900 K": 53}, "doping_at_that_power_factor_per_cm3": {"300 K": 5e+20, "600 K": 7e+20, "900 K": 8e+20}, "seebeck_coefficient_at_that_power_factor_microvolt_per_K": {"300 K": -65, "600 K": -104, "900 K": -131}, "with_a_coefficient_of_at_least_100_microvolt_per_K": {"highest_power_factor_over_relaxation_time_1e10_W_per_m_K2_s": {"300 K": 7.3}, "doping_at_that_power_factor_per_cm3": {"300 K": 1e+20}, "seebeck_coefficient_at_that_power_factor_microvolt_per_K": {"300 K": -101}}, "gap_of_these_bands_eV": 6.1}, "ground_state": {"method": "r²SCAN", "program": "dft", "energy_above_hull_meV_per_atom": 0, "magnetic_order": "none"}, "notes_on_the_results": {"notes": ["The bands are r²SCAN's, corrected by a fit to HSE06's own levels at 50 k-points. Near the edges the fit misses a point that is left out of it by about 8 meV, on average.", "The bands have a gap of 6.10 eV, against a gap of 5.08 eV in r²SCAN with spin–orbit coupling.", "Within 0.3 eV of their bottom, the conduction bands have minima at Γ (one valley), at Γ (one valley, 0.06 eV higher), at the zone-boundary point k = (0.5, 0.5, −0.5) (one valley, 0.14 eV higher) and at the zone-boundary point k = (0.5, 0.5, −0.5) (one valley, 0.18 eV higher). Here k is in the reciprocal axes of the conventional cell. Valleys with a barrier of under 15 meV between them count as one.", "The highest power factor is sought among the dopings of 10¹⁷ to 10²¹ per cm³ that give the coefficient the carriers' own sign, and leave the Fermi level within 0.5 eV of the gap. At 300 K its coefficient is under 100 μV/K in size, so the carriers' own conduction of heat would leave a poor thermoelectric."]}, "run_times": {"this_property": ["r²SCAN+SOC single point with band energies, 7 runs (20 atoms, 36 k-points): from 13 s (bands at 9 k-points) to 1.7 min (bands at 69 k-points) on 16 vCPUs, summing to 6.5 min.", "Gaussian-process model of a hybrid's correction to the bands, 4 runs: 2 to 3 s each on 4 vCPUs (AMD EPYC), summing to 11 s.", "HSE06+SOC single point with band energies, 6 runs (20 atoms, 18 k-points, light settings): from 64 s (bands at 9 k-points) to 3.6 min (bands at 6 k-points) on 32 vCPUs (Intel Xeon), summing to 11 min.", "BoltzTraP2, band interpolation and Boltzmann transport (20 atoms, 19 bands, 266 irreducible k-points): 9 s on 4 vCPUs (AMD EPYC).", "BoltzTraP2, band interpolation and search for valleys (20 atoms, 19 bands, 266 irreducible k-points): 5 s on 4 vCPUs (AMD EPYC).", "Together these used 7.8 vCPU-hours."]}}